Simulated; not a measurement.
{"formula": "NpCuAs2", "space_group": "P4/nmm", "property": "plasma frequency and Fermi velocity", "method": {"name": "r²SCAN", "program": "The DFT code and BoltzTraP2 26.3.1", "known_error": "In our tests on 28 metals, its plasma frequencies missed the measured ones by 13% in the median and were mostly too high, most of all in the magnets Fe and FeSn, at 1.7 and 2.6 times the measured."}, "notes": ["BoltzTraP2 interpolated the bands from 5484 irreducible k-points. The sums over the Fermi surface are at 300 K, without spin–orbit coupling. The plasma frequency is Drude's, unscreened. All electrons are taken to have one mean free path λ, which isn't calculated. Correlations that make electrons heavier are left out.", "In reality an actinide's 5f bands are much changed by spin–orbit coupling and by correlation, which are left out, so these figures are only a rough guide wherever those bands reach the Fermi level.", "These are the figures of the magnetic order that is given, and can change much with that order.", "The remaining notes are on the crystal's structure and ground state.", "A partly filled 5f shell has several states in r²SCAN, and a calculation can end in one that is up to 0.1 eV per atom above the lowest, with another gap and another ranking of the magnetic orders. In our tests, r²SCAN's volumes for metals with moments on uranium, plutonium or americium ran from 6% too small to 15% too large.", "The ground state's moments on neptunium are the spins alone, without the orbital moments that spin–orbit coupling brings. The real moments on neptunium, and their order, may be quite different, and in many such metals they vanish.", "DFT can miss strong correlation in the 5f bands of neptunium, so the real states at the Fermi level may be quite different.", "r²SCAN can give a metal moments that are too large, or that the real one lacks, and can choose the wrong order."], "caution": "The crystal's structure or ground state is in some doubt; see the notes after the results.", "structure": {"origin_choice": 2, "cell": {"a": 3.926, "c": 10.011}, "sites": [["Np", "2c", 0.25, 0.25, 0.2653], ["Cu", "2a", 0.75, 0.25, 0], ["As", "2b", 0.75, 0.25, 0.5], ["As", "2c", 0.25, 0.25, 0.8469]], "relaxed_in": "r²SCAN", "starting_structure": "a calculated one from the Open Quantum Materials Database"}, "values": {"plasma_frequency_eV": 3.38, "rms_fermi_velocity_1e5_m_per_s": 4.91, "resistivity_times_mean_free_path_1e-16_ohm_m2": 23.3, "lowest_plasma_frequency_eV": 0.79, "highest_plasma_frequency_eV": 4.1, "resistivity_times_mean_free_path_along_best_axis_1e-16_ohm_m2": 15.9, "resistivity_times_mean_free_path_along_worst_axis_1e-16_ohm_m2": 339}, "ground_state": {"method": "r²SCAN", "program": "dft", "energy_above_hull_meV_per_atom": 11, "magnetic_order": "antiferromagnetic"}, "notes_on_the_results": {"notes": ["The plasma frequency is 4.10 eV in the ab plane and 0.79 along c, with a root mean square of 3.38. On their own k-mesh, these sums have 0.35 states per eV and atom at the Fermi level.", "The resistivity times λ is 15.9 × 10⁻¹⁶ Ω m² in the ab plane and 339 along c, with a harmonic mean of 23.3.", "The remaining notes are on the crystal's structure and ground state.", "The crystal lies 11 meV per atom above another structure of this formula, one from our own calculations in space group I4/mmm.", "Against the structure on which the magnetic orders were first compared, the lowest one's relaxation strains the crystal by up to 3.2% and shifts atoms by up to 0.04 Å."]}, "run_times": {"this_property": ["r²SCAN single point with band energies, 20 runs (8 atoms, 588 k-points, spin-polarised): from 27 s (bands at 60 k-points) to 3.7 min (bands at 784 k-points) on 16 vCPUs, summing to 28 min.", "BoltzTraP2, band interpolation and Boltzmann transport, 5 runs (8 atoms, 8 bands): from 6 s (60 irreducible k-points) to 40 s (2,100 irreducible k-points) on 4 vCPUs (AMD EPYC), summing to 71 s.", "BoltzTraP2, band interpolation and Boltzmann transport (8 atoms, 8 bands, 5,484 irreducible k-points): 2.6 min on 32 vCPUs (AMD EPYC).", "Together these used 8.9 vCPU-hours."]}}